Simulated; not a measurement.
{"formula": "C10H12Br10S8", "space_group": "P-1", "property": "Bader charges", "method": {"name": "r²SCAN+rVV10, with Bader's analysis of the density", "program": "our DFT code", "known_error": "In our tests on over 100 crystals, our DFT code's and VASP's mean charges of an element differed by 0.01 e in the median, and by about 0.3 e at most, in perchlorates, where our DFT code's match a calculation with all the electrons."}, "notes": ["Sites are numbered by element in the order of the structure's list, and are given only where an element's atoms differ by 0.05 e or more.", "A Bader charge is not an oxidation state: in a salt it's usually smaller, and in an alloy it also counts how the atoms share the space.", "Our own script averages the atoms' charges, and gives any maximum of the density on a bond between two like atoms of a non-metal or metalloid to those atoms."], "caution": "The crystal's structure or ground state is in some doubt; see the notes after the results.", "structure": {"cell": {"a": 6.437, "b": 7.023, "c": 17.21, "alpha": 82.94, "beta": 80.7, "gamma": 69.47}, "sites": [["C", "2i", 0.0998, 0.2459, 0.4609], ["C", "2i", 0.262, 0.9017, 0.7267], ["C", "2i", 0.2743, 0.3723, 0.0782], ["C", "2i", 0.3237, 0.2765, 0.3132], ["C", "2i", 0.356, 0.2949, 0.2314], ["H", "2i", 0.0648, 0.704, 0.5042], ["H", "2i", 0.1535, 0.0825, 0.454], ["H", "2i", 0.1425, 0.4414, 0.0407], ["H", "2i", 0.2181, 0.2826, 0.4901], ["H", "2i", 0.4013, 0.4449, 0.0625], ["H", "2i", 0.3436, 0.2086, 0.0719], ["S", "2i", 0.0638, 0.3868, 0.366], ["S", "2i", 0.1385, 0.4251, 0.1771], ["S", "2i", 0.372, 0.8118, 0.8116], ["S", "2i", 0.4384, 0.8488, 0.643], ["Br", "2i", 0.0347, 0.9366, 0.2746], ["Br", "2i", 0.152, 0.92, 0.0379], ["Br", "2i", 0.4166, 0.2698, 0.8833], ["Br", "2i", 0.4531, 0.3131, 0.731], ["Br", "2i", 0.495, 0.6456, 0.4185]], "relaxed_in": "r²SCAN+rVV10", "starting_structure": "a measured one from the Crystallography Open Database"}, "values": {"mean_charges_e": {"C": -0.32, "H": 0.08, "S": 0.42, "Br": -0.12}, "charges_of_unlike_sites_e": {"C1": -0.17, "C2": -0.57, "C3": -0.16, "C4": -0.34, "C5": -0.34, "S1": 0.25, "S2": 0.27, "S3": 0.59, "S4": 0.58, "Br1": 0.15, "Br2": -0.09, "Br3": -0.32, "Br4": -0.02, "Br5": -0.33}, "mean_basin_volumes_Å3": {"C": 10.5, "H": 6.5, "S": 23.7, "Br": 34.0}}, "ground_state": {"method": "r²SCAN+rVV10", "program": "our DFT code", "energy_above_hull_meV_per_atom": 146, "magnetic_order": "none"}, "notes_on_the_results": {"notes": ["The remaining notes are on the crystal's structure and ground state.", "In our tests on crystals of molecules, so narrow a gap in r²SCAN+rVV10 was typically 25 to 40% narrower than HSE06's, which may itself be too narrow."]}, "run_times": {"this_property": ["Our DFT code, r²SCAN+rVV10 single point with Bader charges (40 atoms, 60 k-points): 38 s on 16 vCPUs (AMD EPYC)."]}}